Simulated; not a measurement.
{"series": "Ions by the loss of acac from Ir(acac)(CO)ₙ, in the gas", "what_changes": "the number of CO ligands, n", "about": "These values are gathered from the members' own records, and the series may have further members that aren't given here. A pair of members is compared in the methods that have both. The methods disagree on it if two put it in opposite orders, each by more than any stated margin, and it's otherwise too close to tell if one is within that margin. Signs are counted likewise. A percentage is null where the mean size is within the margin. Agreement between methods doesn't show that they're right.", "quantities": [{"quantity": "the threshold at 0 K of dissociative attachment, with the electron on what is lost, in eV", "methods_and_checks": ["A threshold is the least energy that an electron has to bring for the parts at rest, with no barrier or resonance calculated, and a negative one means that the step gives out energy. Single points in PySCF, in a triple-zeta basis with diffuse functions (quadruple zeta for CCSD(T)), on ωB97X-D3(BJ) structures, with a shared spin–orbit shift and, unless the value is vertical, zero-point energy. A member may never have been made. Each ion has the lowest form that any start reached. Other isomers weren't searched for, and may lie lower. Thresholds of attachment aren't checked against measurements."], "members": [{"member": "e⁻ + Ir(acac) → Ir + acac⁻", "note": "The spin–orbit shift, which is only rough for a transition metal's ions, is 0.36 eV for this value.", "ωB97M-V": 0.38, "PBE0-D3(BJ)": 0.46, "r²SCAN-D4": 0.73, "B2GP-PLYP-D3(BJ)": 0.56, "CCSD(T)": 0.55}, {"member": "e⁻ + Ir(acac)(CO) → Ir(CO) + acac⁻", "ωB97M-V": 0.8, "PBE0-D3(BJ)": 0.89, "r²SCAN-D4": 1.02, "B2GP-PLYP-D3(BJ)": 0.89}, {"member": "e⁻ + Ir(acac)(CO)2 → Ir(CO)2 + acac⁻", "ωB97M-V": 1.65, "PBE0-D3(BJ)": 1.83, "r²SCAN-D4": 1.99, "B2GP-PLYP-D3(BJ)": 1.97}], "agreement": {"margin": 0.05, "all methods": {"on_each_member's_sign": {"agree": 3, "disagree": 0}, "on_each_pair's_order": {"agree": 3, "disagree": 0}}, "PBE0-D3(BJ) against ωB97M-V": {"on_each_member's_sign": {"agree": 3, "disagree": 0}, "on_each_pair's_order": {"agree": 3, "disagree": 0}, "mean_difference": 0.117, "mean_absolute_difference_as_percent_of_the_mean_size": 12.4, "mean_absolute_difference_in_changes_between_members_as_percent_of_their_mean_size": 7.9}, "r²SCAN-D4 against ωB97M-V": {"on_each_member's_sign": {"agree": 3, "disagree": 0}, "on_each_pair's_order": {"agree": 3, "disagree": 0}, "mean_difference": 0.303, "mean_absolute_difference_as_percent_of_the_mean_size": 32.2, "mean_absolute_difference_in_changes_between_members_as_percent_of_their_mean_size": 10.2}, "B2GP-PLYP-D3(BJ) against ωB97M-V": {"on_each_member's_sign": {"agree": 3, "disagree": 0}, "on_each_pair's_order": {"agree": 3, "disagree": 0}, "mean_difference": 0.197, "mean_absolute_difference_as_percent_of_the_mean_size": 20.8, "mean_absolute_difference_in_changes_between_members_as_percent_of_their_mean_size": 18.1}}}, {"quantity": "the threshold at 0 K of dissociative ionisation, in eV", "methods_and_checks": ["A threshold is the least energy that an electron has to bring for the parts at rest, with no barrier or resonance calculated, and a negative one means that the step gives out energy. Single points in PySCF, in a triple-zeta basis with diffuse functions (quadruple zeta for CCSD(T)), on ωB97X-D3(BJ) structures, with a shared spin–orbit shift and, unless the value is vertical, zero-point energy. A member may never have been made. Each ion has the lowest form that any start reached. Other isomers weren't searched for, and may lie lower. The check that follows covers only the members that are marked as within it. On 16 measured thresholds of dissociative ionisation (of halomethanes, three hydrides and three carbonyls), ωB97M-V is off by a mean of 0.25 eV (2.1%), which passes the limit of 3% that was set beforehand, as do its trends."], "members": [{"member": "e⁻ + Ir(acac) → Ir⁺ + acac + 2 e⁻", "note": "The methods disagree on the spin of Ir⁺: the triplet is lower in ωB97M-V, by up to 0.13 eV. The relaxed Ir⁺ is taken as the quintet in every method. CCSD(T) is unsure, since its triples move it by 0.82 eV for this value. Its own record has more doubts.", "ωB97M-V": 11.96, "PBE0-D3(BJ)": 12.0, "r²SCAN-D4": 12.27, "B2GP-PLYP-D3(BJ)": 12.18, "CCSD(T)": 11.97}, {"member": "e⁻ + Ir(acac)(CO) → Ir(CO)⁺ + acac + 2 e⁻", "ωB97M-V": 11.92, "PBE0-D3(BJ)": 12.15, "r²SCAN-D4": 12.46, "B2GP-PLYP-D3(BJ)": 12.46}, {"member": "e⁻ + Ir(acac)(CO)2 → Ir(CO)2⁺ + acac + 2 e⁻", "note": "The triplet of Ir(CO)2⁺ lies too close to its singlet to be sure of its spin.", "ωB97M-V": 12.84, "PBE0-D3(BJ)": 12.97, "r²SCAN-D4": 13.2, "B2GP-PLYP-D3(BJ)": 13.3}], "agreement": {"margin": 0.05, "all methods": {"on_each_member's_sign": {"agree": 3, "disagree": 0}, "on_each_pair's_order": {"agree": 2, "disagree": 0, "too_close_to_tell": 1}}, "PBE0-D3(BJ) against ωB97M-V": {"on_each_member's_sign": {"agree": 3, "disagree": 0}, "on_each_pair's_order": {"agree": 2, "disagree": 0, "too_close_to_tell": 1}, "mean_difference": 0.133, "mean_absolute_difference_as_percent_of_the_mean_size": 1.1, "mean_absolute_difference_in_changes_between_members_as_percent_of_their_mean_size": 20.7}, "r²SCAN-D4 against ωB97M-V": {"on_each_member's_sign": {"agree": 3, "disagree": 0}, "on_each_pair's_order": {"agree": 2, "disagree": 0, "too_close_to_tell": 1}, "mean_difference": 0.403, "mean_absolute_difference_as_percent_of_the_mean_size": 3.3, "mean_absolute_difference_in_changes_between_members_as_percent_of_their_mean_size": 25.0}, "B2GP-PLYP-D3(BJ) against ωB97M-V": {"on_each_member's_sign": {"agree": 3, "disagree": 0}, "on_each_pair's_order": {"agree": 2, "disagree": 0, "too_close_to_tell": 1}, "mean_difference": 0.407, "mean_absolute_difference_as_percent_of_the_mean_size": 3.3, "mean_absolute_difference_in_changes_between_members_as_percent_of_their_mean_size": 34.8}}}, {"quantity": "the threshold at 0 K of dissociative attachment, with the electron on what remains, in eV", "methods_and_checks": ["A threshold is the least energy that an electron has to bring for the parts at rest, with no barrier or resonance calculated, and a negative one means that the step gives out energy. Single points in PySCF, in a triple-zeta basis with diffuse functions (quadruple zeta for CCSD(T)), on ωB97X-D3(BJ) structures, with a shared spin–orbit shift and, unless the value is vertical, zero-point energy. A member may never have been made. Each ion has the lowest form that any start reached. Other isomers weren't searched for, and may lie lower. Thresholds of attachment aren't checked against measurements."], "members": [{"member": "e⁻ + Ir(acac) → Ir⁻ + acac", "ωB97M-V": 1.7, "PBE0-D3(BJ)": 1.73, "r²SCAN-D4": 1.84, "B2GP-PLYP-D3(BJ)": 1.87, "CCSD(T)": 1.64}, {"member": "e⁻ + Ir(acac)(CO) → Ir(CO)⁻ + acac", "ωB97M-V": 2.62, "PBE0-D3(BJ)": 2.39, "r²SCAN-D4": 2.45, "B2GP-PLYP-D3(BJ)": 2.22}, {"member": "e⁻ + Ir(acac)(CO)2 → Ir(CO)2⁻ + acac", "ωB97M-V": 2.74, "PBE0-D3(BJ)": 2.48, "r²SCAN-D4": 2.44, "B2GP-PLYP-D3(BJ)": 2.41}], "agreement": {"margin": 0.05, "all methods": {"on_each_member's_sign": {"agree": 3, "disagree": 0}, "on_each_pair's_order": {"agree": 2, "disagree": 0, "too_close_to_tell": 1}}, "PBE0-D3(BJ) against ωB97M-V": {"on_each_member's_sign": {"agree": 3, "disagree": 0}, "on_each_pair's_order": {"agree": 3, "disagree": 0}, "mean_difference": -0.153, "mean_absolute_difference_as_percent_of_the_mean_size": 7.4, "mean_absolute_difference_in_changes_between_members_as_percent_of_their_mean_size": 27.9}, "r²SCAN-D4 against ωB97M-V": {"on_each_member's_sign": {"agree": 3, "disagree": 0}, "on_each_pair's_order": {"agree": 2, "disagree": 0, "too_close_to_tell": 1}, "mean_difference": -0.11, "mean_absolute_difference_as_percent_of_the_mean_size": 8.6, "mean_absolute_difference_in_changes_between_members_as_percent_of_their_mean_size": 42.3}, "B2GP-PLYP-D3(BJ) against ωB97M-V": {"on_each_member's_sign": {"agree": 3, "disagree": 0}, "on_each_pair's_order": {"agree": 3, "disagree": 0}, "mean_difference": -0.187, "mean_absolute_difference_as_percent_of_the_mean_size": 12.7, "mean_absolute_difference_in_changes_between_members_as_percent_of_their_mean_size": 54.8}}}]}